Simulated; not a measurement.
{"formula": "SrCa3Ge2", "space_group": "Pmc2_1", "property": "point defect", "of": {"defect": "interstitial Ca"}, "method": {"name": "r²SCAN supercell at one k-point, searched from several starting structures in PBEsol, corrected for its size, and set against HSE06's band edges", "program": "VASP 6.6.1, with our DFT code for the band edges and the permittivity, and pydefect 0.10.1 for the correction"}, "notes": ["Charges from +2 to 0 were calculated, in a supercell of 48 atoms whose images lie 12.0 Å apart. There, at one mean-value k-point, away from Γ, VASP relaxed six defect structures with PBEsol, and then, with r²SCAN, the best at each charge that the defect held. A relaxation stops, often at its first step in the second functional, once it is predicted to gain under 4 meV more in the first or 8 meV in the second, and that gain is counted. One that runs out of steps may have up to 50 meV left. The size correction (after Kumagai and Oba) uses a static permittivity of 23 to 26 by axis.", "Only its likeliest places were calculated, so a lower one may have been missed. Only the nearest neighbours are listed, so longer bonds may be left out."], "caution": "Some of these results are doubtful; see the notes after them.", "structure": {"cell": {"a": 4.894, "b": 9.051, "c": 7.909}, "sites": [["Sr", "2a", 0, 0.071, 0], ["Ca", "2a", 0, 0.33, 0.3693], ["Ca", "2b", 0.5, 0.1798, 0.6684], ["Ca", "2b", 0.5, 0.4262, 0.0429], ["Ge", "2a", 0, 0.3563, 0.7557], ["Ge", "2b", 0.5, 0.1489, 0.2795]], "relaxed_in": "r²SCAN", "starting_structure": "a calculated one from the Alexandria database"}, "values": {"host_band_gap_eV": 0.82, "stable_charges": [2, 1, 0], "further_charges_may_be_stable": true, "transition_levels": [{"charges": "+2/+1", "above_valence_band_eV": 0.79, "below_conduction_band_eV": 0.02, "kind": "shallow donor"}, {"charges": "+1/0", "above_valence_band_eV": 0.81, "below_conduction_band_eV": 0.01, "kind": "shallow donor"}], "formation_energy_with_fermi_level_at_valence_band_top_eV": {"+2": 1.19, "+1": 1.98, "0": 2.79}, "formation_energy_with_fermi_level_in_mid_gap_eV": 2.01, "growth_for_these_energies": {"favours_the_defect": "most", "chemical_potentials_from_elements_at_0_K_eV": {"Ca": 0.0}, "in_equilibrium_with": ["the phases into which the crystal would decompose, in its place", "elemental Ca"]}, "opposite_growth": {"chemical_potentials_from_elements_at_0_K_eV": {"Ca": -0.66}, "in_equilibrium_with": ["the phases into which the crystal would decompose, in its place", "solid Ca₂Ge from the Materials Project", "solid CaGe from the Materials Project"], "adds_to_formation_energy_eV": 0.66}}, "ground_state": {"method": "r²SCAN", "program": "our DFT code", "energy_above_hull_meV_per_atom": 6, "magnetic_order": "none"}, "notes_on_the_results": {"notes": ["Aligned by the mean electrostatic potential, HSE06's valence-band top lies 0.09 eV below r²SCAN's, and its conduction-band bottom 0.04 eV above r²SCAN's, whose gap is 0.69 eV with the supercell's settings. Unless it is said below, a deep level stays put while those edges move, so its depth changes by that edge's shift.", "The level (+2/+1) is shallow: no deeper state of its electron was found by a search that began in PBEsol, and a hydrogen-like model with a calculated band mass of 0.28 free-electron masses binds it by roughly 0.025 eV. The level (+1/0) is shallow: no deeper state of its electron was found by a search that began in PBEsol, and a hydrogen-like model with a calculated band mass of 0.28 free-electron masses binds it by under 0.01 eV.", "At a charge of +2, it has 3 Ca at 2.81 to 3.16 Å, 4 Ge at 2.83 to 3.14 Å and 1 Sr at 3.07 Å.", "These energies put the crystal 6 meV per atom above its competing phases of other formulas, which is within the functional's error, so it is taken as level with them, which narrows the chemical potentials' range or fixes them.", "No run was made at a negative charge, since the search stops where PBEsol shows no level of the defect's own for more electrons, so such a state isn't ruled out.", "The remaining notes are on the crystal's structure and ground state.", "At its size, the gap in r²SCAN is typically 20 to 40% too narrow, by our tests, and can be under half the real one."], "on_the_method": {"known_error": "This sort of defect wasn't checked systematically, but donors' levels deeper than 0.1 eV were 0.4 eV from measured ones on average, and anion vacancies' 0.6 eV; formation energies were 0.5 eV off for Schottky and Frenkel pairs, nearly all in halides, and a like calculation of neutral oxygen vacancies was 0.8 eV off."}}, "run_times": {"this_property": ["Our DFT code, r²SCAN single point (12 atoms, 45 k-points): 31 s on 4 vCPUs (Intel Xeon).", "Our DFT code, HSE06 single point with band energies (12 atoms, 54 k-points, bands at 2 k-points): 3.1 min on 16 vCPUs (AMD EPYC).", "Our DFT code, r²SCAN single point with band energies (12 atoms, 72 k-points, bands at 4 k-points): 28 s on 4 vCPUs (Intel Xeon).", "Our DFT code, r²SCAN DFPT Γ-point phonons, permittivity and Born charges with their ground state (12 atoms, 108 k-points, further k-points of its own for the field's response): 2.1 min on 16 vCPUs (AMD EPYC).", "pydefect, finite-size charge corrections, 5 runs: 2 to 3 s each on 4 vCPUs (AMD EPYC), summing to 13 s.", "Its runs, timed or not, include those on the perfect crystal, and any on an element, but not those behind its hull of competing phases."]}}